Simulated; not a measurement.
{"formula": "C17H14BrNO4", "space_group": "P-1", "property": "effective masses", "method": {"name": "r²SCAN+rVV10 without spin–orbit coupling or phonons, as the bare bands' conductivity masses, averaged over each edge's carriers at 300 K", "program": "The DFT code and BoltzTraP2 26.3.1"}, "notes": ["A carrier's mass is the harmonic mean over directions.", "The distance to the next band is the least at one k-point, among the states within 0.1 eV of the edge.", "Values are capped at 50 mₑ. A heavier mass is only rough, and the interpolation's noise can make it far too light.", "Coordinates of k are in the reciprocal axes of the conventional cell.", "The remaining notes are on the crystal's structure and ground state.", "In a crystal of molecules, the gap in r²SCAN+rVV10 was typically 35 to 45% narrower than by G₀W₀ in our tests."], "caution": "Some of these results are doubtful; see the notes after them.", "structure": {"cell": {"a": 8.598, "b": 8.959, "c": 10.292, "alpha": 91.28, "beta": 95.74, "gamma": 114.53}, "sites": [["C", "2i", 0.0233, 0.4851, 0.2258], ["C", "2i", 0.04, 0.5803, 0.3388], ["C", "2i", 0.0541, 0.9318, 0.8524], ["C", "2i", 0.1012, 0.0481, 0.7606], ["C", "2i", 0.1658, 0.5282, 0.1573], ["C", "2i", 0.1704, 0.9479, 0.9613], ["C", "2i", 0.197, 0.7142, 0.3811], ["C", "2i", 0.2734, 0.343, 0.4523], ["C", "2i", 0.2637, 0.1802, 0.7765], ["C", "2i", 0.3059, 0.3042, 0.6776], ["C", "2i", 0.3256, 0.6623, 0.2013], ["C", "2i", 0.3315, 0.0823, 0.9808], ["C", "2i", 0.3437, 0.5575, 0.0056], ["C", "2i", 0.3413, 0.7571, 0.3163], ["C", "2i", 0.3831, 0.1986, 0.8874], ["C", "2i", 0.4383, 0.6777, 0.1035], ["C", "2i", 0.4152, 0.1636, 0.2046], ["H", "2i", 0.0119, 0.0383, 0.6752], ["H", "2i", 0.0682, 0.449, 0.6059], ["H", "2i", 0.0712, 0.1715, 0.1585], ["H", "2i", 0.0981, 0.6179, 0.8082], ["H", "2i", 0.0871, 0.3715, 0.9837], ["H", "2i", 0.1765, 0.2775, 0.3704], ["H", "2i", 0.2306, 0.8452, 0.1061], ["H", "2i", 0.2669, 0.4585, 0.4788], ["H", "2i", 0.2965, 0.0823, 0.2427], ["H", "2i", 0.4023, 0.3688, 0.4282], ["H", "2i", 0.3796, 0.5273, 0.9143], ["H", "2i", 0.4105, 0.2807, 0.1839], ["H", "2i", 0.4604, 0.8619, 0.3519], ["H", "2i", 0.4747, 0.8145, 0.7232], ["O", "2i", 0.1279, 0.8301, 0.048], ["O", "2i", 0.2337, 0.2351, 0.5573], ["O", "2i", 0.3927, 0.4512, 0.7004], ["O", "2i", 0.4408, 0.0872, 0.089], ["N", "2i", 0.1827, 0.4662, 0.0393], ["Br", "2i", 0.209, 0.8453, 0.5334]], "relaxed_in": "r²SCAN+rVV10", "starting_structure": "a measured one from the Crystallography Open Database"}, "values": {"electron_mass_mₑ": 13, "electron_masses_by_direction_mₑ": {"at 20° from [11−1]": 6.8, "at 17° from [111]": 19, "at 12° from [1−1−1]": 32}, "electron_density_of_states_mass_mₑ": 12, "effective_density_of_conduction_states_at_300_K_per_cm3": 1e+21, "conduction_bottom_at": "near k = (0.2, 0.04, 0.08)", "distance_to_the_next_conduction_band_eV": 0.0, "hole_mass_mₑ": 10, "hole_masses_by_direction_mₑ": {"along [10−1]": 4.0, "at 15° from b": 25, "at 25° from [111]": "over 50"}, "hole_density_of_states_mass_mₑ": 11, "effective_density_of_valence_states_at_300_K_per_cm3": 8.8e+20, "valence_top_at": "zone-boundary point k = (0, 0.5, 0)", "distance_to_the_next_valence_band_eV": 0.03}, "ground_state": {"method": "r²SCAN+rVV10", "program": "dft", "energy_above_hull_meV_per_atom": 262, "magnetic_order": "none"}, "notes_on_the_results": {"notes": ["Holes, whose edge lies at the zone-boundary point k = (0, 0.5, 0): 3.95 mₑ along [10−1], 24.6 at 15° from b and 140 at 25° from [111], with a harmonic mean of 9.96. Their density-of-states mass, with all bands and valleys, is 10.7 mₑ. At the edge's own wavevector, the next band lies 0.19 eV lower. Among the states within 0.1 eV of the edge, that vertical distance falls to about 0.03 eV.", "HSE06 puts the conduction bottom at zone-boundary point k = (0.5, −0.5, 0), so the electrons' masses may differ from these.", "HSE06 puts the valence top at zone-boundary point k = (−0.5, 0.5, 0.5), so the holes' masses may differ from these.", "The remaining notes are on the crystal's structure and ground state.", "Its volume ends 8% smaller than in the measured structure from which it began. The calculation leaves out thermal and zero-point expansion."], "on_the_method": {"known_error": "We have no test on crystals of molecules or on bands as narrow as its electrons' and holes', whose masses depend strongly on the functional, and whose real carriers often hop as small polarons."}}, "run_times": {"this_property": ["r²SCAN+rVV10 single point with band energies, 6 runs (74 atoms, 18 k-points): from 21 s (bands at 2 k-points) to 1.9 min (bands at 320 k-points) on 16 vCPUs (Intel Xeon), summing to 6.5 min.", "BoltzTraP2, band interpolation and Boltzmann transport (74 atoms, 8 bands, 409 irreducible k-points): 3 s on 4 vCPUs (AMD EPYC).", "Together these used 1.7 vCPU-hours."]}}